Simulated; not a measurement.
{"formula": "TiVGa", "space_group": "P4/nmm", "property": "electric field gradients and quadrupole couplings", "method": {"name": "r²SCAN", "program": "dft", "known_error": "In our tests on 74 crystals, 83 quadrupole couplings of various elements lay typically 10% from the measured ones, and within 25% four times in five, though small ones can be far off."}, "notes": ["The gradients are for atoms at rest. Vzz is the tensor's principal value of largest size. A coupling is the size of eQVzz/h, for the isotope's tabulated quadrupole moment Q (Stone, IAEA, INDC(NDS)-0833, 2021)."], "caution": "Some of these results are doubtful; see the notes after them.", "structure": {"origin_choice": 2, "cell": {"a": 3.124, "c": 9.182}, "sites": [["Ti", "2c", 0.25, 0.25, 0.0934], ["V", "2c", 0.25, 0.25, 0.4327], ["Ga", "2c", 0.25, 0.25, 0.726]], "relaxed_in": "r²SCAN", "starting_structure": "a calculated one from the Alexandria database"}, "values": {"sites": {"Ti": {"Vzz_1e21_V_per_m2": 0.2, "asymmetry": 0.0, "isotope": "49Ti", "quadrupole_coupling_size_MHz": 1.22, "highest_NQR_line_MHz": 0.262}, "V": {"Vzz_1e21_V_per_m2": 1.67, "asymmetry": 0.0, "isotope": "51V", "quadrupole_coupling_size_MHz": 2.1, "highest_NQR_line_MHz": 0.449}, "Ga": {"Vzz_1e21_V_per_m2": -4.01, "asymmetry": 0.0, "Vzz_axis": "along c (towards a neighbouring V)", "isotope": "69Ga", "quadrupole_coupling_size_MHz": 16.6, "highest_NQR_line_MHz": 8.3}}}, "ground_state": {"method": "r²SCAN", "program": "dft", "energy_above_hull_meV_per_atom": 99, "magnetic_order": "none"}, "notes_on_the_results": {"notes": ["By Löwdin's projections, Ga's p orbital along the axis of Vzz holds 0.99 electrons, and the two across it 0.85 each on average. These counts move charge from anions to cations, so they compare only between sites with like neighbours, and to about 0.03 electron. In our tests an imbalance of under 0.2 electron followed the gradient poorly.", "At Ti and V, a coarser mesh of k-points may change the gradient by up to a quarter, or by 0.04 × 10²¹ V/m² where it is small."]}, "run_times": {"this_property": ["r²SCAN single point with electric field gradients (6 atoms, 4,332 k-points): 9 s on 16 vCPUs (AMD EPYC).", "r²SCAN single point with electric field gradients (6 atoms, 2,000 k-points): 16 s on 4 vCPUs (AMD EPYC).", "r²SCAN single point (6 atoms, 968 k-points): 14 s on 4 vCPUs (AMD EPYC).", "Together these used 4.4 vCPU-minutes."]}}